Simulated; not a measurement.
{"step": "CH3CCH2* → CH3C* + CH2*", "face": "θ-CuAl₂(101)", "about": "Part of a network of reactions for the thermal atomic layer deposition of CuAl2 on itself. The slab was cut from the crystal at rev-vdW-DF2's lattice (a = 6.044, c = 4.870 Å), and is 6.3 Å thick, with its lowest 42% of atoms held and Al and Cu outermost. In rev-vdW-DF2 its surface energy is 20% above that of the lowest face that was tried, (001), at chemical potentials midway between those of the film's equilibria with its two neighbouring solids. In rev-vdW-DF2's tests of this slab with Cl, CO and an adatom, a finer k-mesh than the energies' moved an energy of adsorption by up to 0.03 eV (2.5%), a wider cell (where the site was the same) by 0.01 eV (1.1%), and more held layers by 0.11 eV (10.4%), where the percentages are of those energies' mean size. By rev-vdW-DF2's static energies this ending would take up more Al even at the film's Al-poor limit, so a lone fragment here binds to a face that would probably be partly covered. The film is taken to be this form of the crystal, though it may grow in another, or be amorphous.", "method": "Plane-wave PAW DFT in our DFT code. rev-vdW-DF2 made the structures and vibrations, from starts that learned potentials proposed, and r²SCAN+rVV10, optB88-vdW and RPBE are single points on those structures. optB88-vdW is close kin to rev-vdW-DF2, so their agreement shows little, and RPBE has no dispersion, so it binds large fragments too weakly. A star marks what is adsorbed. Each fragment is alone in its cell on a clean face, where a film that grows is crowded and rough. Energies are electronic, with no zero-point energy unless they say so. The slab is Al48Cu24, with its lowest 30 atoms held, in a cell of 1.41 nm² by 22.5 Å, with a dipole correction. Its k-mesh is 2×2 shifted for structures and 3×3 shifted for energies, which are extrapolated from a Gaussian smearing of 0.2 eV. Each energy had a search for lower electronic states. rev-vdW-DF2's also tested for a magnet, and the other methods have spin only where it found one. Wavenumbers are with the slab held still, so by the reduced mass the stretch of a bond to one of its atoms is too low, by up to about half where that atom is much the lighter. Reactants and products are each at their lowest found, and apart, from runs that aren't among those timed here. Atoms count as bonded within 1.22 times the sum of their covalent radii plus 0.1 Å, and hollows of different stacking aren't told apart.", "search": "The learned potential PET-MAD began 18 scans and 40 guesses with the bonds half made, and refined the lowest, which it also tried at 24 other places. Another learned potential climbed from 32 copies of the lowest tops. DFT tried 4 of the lowest paths, and a lower one may exist. Moves between sites and conformers are taken to be faster than the step. One calculator jumped between all these structures, which is the likely cause of any warning on its trajectory's energy.", "known_errors": ["Against 15 barriers of small molecules on Ru, Rh, Ir and NiAl, derived from measurements (three are those of functionals that match molecular beams, one of them RPBE), the mean absolute error was 0.41 eV (46% of the mean size) in rev-vdW-DF2, 0.50 (55%) in r²SCAN+rVV10, 0.35 (39%) in optB88-vdW and 0.16 (18%) in RPBE. On average rev-vdW-DF2 put the 7 from the gas 0.56 eV (77%) too low, the 5 splittings on the surface 0.29 eV (31%) too low and the 3 recombinations 0.28 eV (22%) too high. In rev-vdW-DF2, 29 differences between them of over 0.2 eV (0.87 on average) were 58% off, and 86% had the right sign. So rev-vdW-DF2 missed our pass mark (0.2 eV and 25%, with differences under 50% off and 85% right in sign). RPBE met it. Trends between faces are barely tested. No measured case had a halogen, a precursor or a large ligand, or was on Mo or a silicide.", "A random 162 steps were searched again on PET-MAD alone, about three times as hard and from another seed. In rev-vdW-DF2 its top was over 0.1 eV lower (about 14% of a typical barrier) in 24, and that much higher in 11. Only 10 of the lower ones were converged saddles that lead to the products, and those were at most 0.5 eV lower.", "As a test of the program alone, VASP made r²SCAN+rVV10 single points on the same structures for 1099 steps of smaller fragments without spin. Its barriers differed from our DFT code's by a mean 0.004 eV (0.6% of their mean size), and by at most 0.03."], "outcome": "The top is a saddle that was converged on DFT's forces, with a negative curvature along its mode. DFT relaxations from its two sides gave the structures before and after it. Those could stop at 0.05 eV/Å, so either may be a shelf and no true minimum.", "top_above_the_reactants_eV": {"rev-vdW-DF2": 1.54, "r²SCAN+rVV10": 1.55, "optB88-vdW": 1.54, "RPBE": 1.61, "range": "0.07 eV, 4% of their mean size (0.01 eV without RPBE)"}, "reaction_energy_eV": {"rev-vdW-DF2": 0.98, "r²SCAN+rVV10": 0.97, "optB88-vdW": 0.96, "RPBE": 1.02, "range": "0.06 eV, 6% of their mean size (0.02 eV without RPBE)", "signs": "agree"}, "rates": {"about": "By transition-state theory, at kT/h over the highest in free energy of the top and the two sides, with no tunnelling, diffusion or count of equivalent paths. Where two fragments meet, a constant is per site, and is to be multiplied by both coverages. The adsorbate's atoms vibrate harmonically on a rigid slab, with imaginary modes and those under 50 cm⁻¹ raised to that, which understates the entropy of what is loosely bound.", "°C": [200, 300, 400], "forward": {"rev-vdW-DF2_zero_point_change_to_the_top_eV": -0.09, "rev-vdW-DF2_prefactor_over_the_top_at_300_°C_per_s": "2.5e+12", "log10_rate_constant_per_s": {"rev-vdW-DF2": [-3.1, -0.3, 1.6], "r²SCAN+rVV10": [-3.1, -0.4, 1.6], "optB88-vdW": [-3.0, -0.3, 1.6], "RPBE": [-3.8, -1.0, 1.1], "range": [0.8, 0.7, 0.5], "range_without_RPBE": [0.1, 0.1, 0.0]}}, "backward": {"rev-vdW-DF2_zero_point_change_to_the_top_eV": 0.01, "rev-vdW-DF2_prefactor_over_the_top_at_300_°C_per_s": "3.7e+12", "log10_rate_constant_per_s": {"rev-vdW-DF2": [6.5, 7.5, 8.3], "r²SCAN+rVV10": [6.3, 7.4, 8.2], "optB88-vdW": [6.2, 7.4, 8.1], "RPBE": [6.1, 7.3, 8.0], "range": [0.4, 0.2, 0.3], "range_without_RPBE": [0.3, 0.1, 0.2]}}}, "in_rev-vdW-DF2": {"apart": {"CH3CCH2*": "C to 1 Cu; C to 1 Al and 1 Cu", "CH2*": "C to 2 Al and 1 Cu", "CH3C*": "C to 2 Al and 1 Cu"}, "along_the_path": {"before": {"eV_against_the_top_on_the_structures_mesh": -0.93, "parting_C1–C4_Å": 1.46, "bonded": "C to 1 Al and 1 Cu (×2)"}, "top": {"eV_against_the_top_on_the_structures_mesh": 0.0, "parting_C1–C4_Å": 2.35, "bonded": "C to 1 Al and 1 Cu; C to 2 Al and 1 Cu"}, "after": {"eV_against_the_top_on_the_structures_mesh": -0.13, "parting_C1–C4_Å": 3.05, "bonded": "C to 1 Al and 1 Cu; C to 2 Al and 1 Cu"}}, "at_the_top": {"bonds_to_the_slab_Å": {"C1–Al(s)": [1.98], "C1–Cu(s)": [2.02], "C4–Cu(s)": [2.02], "C4–Al(s)": [2.02, 2.06]}, "own_bonds_Å": {"C1–H2": 1.1, "C1–H3": 1.1, "C4–C5": 1.52, "C5–H6": 1.1, "C5–H7": 1.1, "C5–H8": 1.1}, "bader_charge_e": -2.04, "bader_charges_e": {"C1": -0.83, "H2": 0.04, "H3": 0.03, "C4": -1.31, "C5": 0.04, "H6": 0.01, "H7": 0.0, "H8": -0.0}, "work_function_eV": {"clean": 4.6, "with_it": 4.39}, "d_band_centre_of_the_bonded_atoms_when_clean_eV": -3.3, "largest_move_of_a_slab_atom_Å": 0.23, "wavenumbers_cm-1": "128i 138 174 217 239 326 362 450 518 566 752 853 964 1006 1035 1321 1346 1416 1425 2896 2944 2956 2970 3041", "structure_Å": "C1 0.00 0.00 1.35; H2 -0.46 -0.54 2.19; H3 0.76 0.70 1.72; C4 2.01 -1.10 0.81; C5 2.51 -1.12 2.24; H6 3.57 -1.46 2.25; H7 1.95 -1.81 2.89; H8 2.50 -0.12 2.72; Cu(s) 0.27 -1.28 -0.20; Al(s) -1.05 0.96 -0.04; Al(s) 2.49 0.30 -0.56; Al(s) 2.14 -2.95 -0.10"}}, "run_times": ["a search for a fragment's poses with the learned potential PET-MAD (80 atoms): 477 s on 16 vCPUs (Intel Xeon).", "a search for a step's saddles with the learned potential PET-MAD (80 atoms): 914 s on 16 vCPUs (AMD EPYC).", "rev-vdW-DF2 search for a saddle and its ends in our DFT code, with the learned potential PET-MAD choosing the steps, 2 runs (80 atoms): 347 to 677 s each on 16 vCPUs (AMD EPYC).", "rev-vdW-DF2 relaxation of a slab in our DFT code (72 atoms): 53 s on 16 vCPUs (Intel Xeon).", "rev-vdW-DF2 single point on a slab in our DFT code, with a search for lower electronic states, 3 runs (72 to 80 atoms): 18 to 431 s each on 16 vCPUs (AMD EPYC, Intel Xeon).", "r²SCAN+rVV10 single point on a slab in our DFT code, with a search for lower electronic states, 2 runs (72 to 80 atoms): 152 to 163 s each on 16 vCPUs (AMD EPYC, Intel Xeon).", "optB88-vdW single point on a slab in our DFT code, with a search for lower electronic states, 2 runs (72 to 80 atoms): 28 to 52 s each on 16 vCPUs (AMD EPYC, Intel Xeon).", "RPBE single point on a slab in our DFT code, with a search for lower electronic states, 2 runs (72 to 80 atoms): 21 to 43 s each on 16 vCPUs (AMD EPYC, Intel Xeon).", "searches for saddles and their ends with a learned potential, and not DFT (80 atoms): 23 s on one shared H100.", "rev-vdW-DF2 force constants of an adsorbate by finite differences in our DFT code, 2 runs (80 atoms): 820 to 1,041 s each on 16 vCPUs (Intel Xeon)."]}